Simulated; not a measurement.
{"formula": "NiIr2Zn", "space_group": "C2/m", "property": "orbital make-up of the electronic states", "method": {"name": "r²SCAN, with Löwdin's projections of the states", "program": "our DFT code", "known_error": "In our tests on 61 crystals, our DFT code and VASP agreed within 0.05 eV on a centre and 1 point on a share nine times in ten, but another choice of orbitals often changes a share by 10 to 60% of itself, and typically moves a centre by 0.1 eV, or by 0.3 for an early metal's d and 0.7 for a metal's p."}, "notes": ["Our DFT code projects the states on free atoms' orbitals, made orthogonal by Löwdin's method, and our own script averages over energy, so counts and shares are approximate.", "A shell's centre is the mean energy of the middle 80% of its filled states, over all its element's atoms, and its marks are the means around their 10% and 90% points. Its count includes its share of the bonds, so a formally empty shell has one too.", "In our tests against measurement (in arXiv:1505.05245 and arXiv:2007.11150), r²SCAN put the d states of Zn and Cd 1.6 to 3.2 eV too high.", "Energies are from the Fermi level, and states are counted down to −12 eV, or −17 for Zn 3d. A shell may have gaps between its marks, so its centre is a mean and needn't be a level. Weight in a distant band can pull a mark far out, and the centre too.", "Densities of states are of both spins, and are converged to about 5%, except beside narrow peaks and in dips. Those at the Fermi level are averaged over about 0.1 eV, so beside a steep edge they take in its tail.", "The rest of the states lies in shells that aren't named, such as most elements' outer s, or in no orbital, as between the atoms. Most metals' empty p shells aren't projected on, so their neighbours' counts and shares take in part of that weight.", "These states are calculated without spin–orbit coupling, which would split Ir 5d.", "The remaining notes are on the crystal's structure and ground state.", "r²SCAN can give a metal moments that are too large, or that the real one lacks, and can choose the wrong order."], "values": {"filled_shells": {"Ni 3d": {"electrons_per_atom": 8.8, "centre_eV": -2.06, "lower_mark_eV": -4.1, "upper_mark_eV": -0.7}, "Ir 5d": {"electrons_per_atom": 8.1, "centre_eV": -3.3, "lower_mark_eV": -6.2, "upper_mark_eV": -0.6}, "Zn 3d": {"electrons_per_atom": 10.0, "centre_eV": -7.45, "lower_mark_eV": -7.9, "upper_mark_eV": -6.3}}, "states_at_the_fermi_level_per_eV_per_atom": 0.76, "mean_states_per_eV_per_atom_in_ranges_from_the_fermi_level": {"−1.5 to 0 eV": 1.21, "−0.3 to 0 eV": 0.98, "0 to 0.3 eV": 0.67, "0 to 1.5 eV": 0.55}, "shares_at_the_fermi_level_percent": {"Ir 5d": 60, "Ni 3d": 29, "Zn 3d": 1, "the rest": 10}, "states_at_the_fermi_level_per_eV_per_atom_of_its_element": {"Ni 3d": 0.89, "Ir 5d": 0.91, "Zn 3d": 0.019}}, "structure": {"cell": {"a": 8.559, "b": 2.704, "c": 4.665, "beta": 100.88}, "sites": [["Ni", "2a", 0, 0, 0], ["Ir", "4i", 0.2521, 0, 0.7553], ["Zn", "2d", 0, 0.5, 0.5]], "relaxed_in": "r²SCAN", "starting_structure": "a calculated one from the Alexandria database"}, "ground_state": {"method": "r²SCAN", "program": "our DFT code", "energy_above_hull_meV_per_atom": 37, "magnetic_order": "ferromagnetic"}, "notes_on_the_results": {"notes": ["Within 1.5 eV of the Fermi level the density of states, per eV and atom and averaged over about 0.1 eV, is highest (1.57) at the lower end of that range. Within 1.5 eV of the Fermi level it is lowest (0.39) at +1.10 eV."]}, "run_times": {"this_property": ["Our DFT code, r²SCAN single point with density of states (4 atoms, 1,568 k-points, 8,750-point k-mesh for the density of states, spin-polarised): 70 s on 16 vCPUs (AMD EPYC)."]}}